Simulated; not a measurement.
{"formula": "Cr5SnS8", "space_group": "Cm", "property": "plasma frequency and Fermi velocity", "method": {"name": "r²SCAN", "program": "The DFT code and BoltzTraP2 26.3.1", "known_error": "In our tests on 28 metals, its plasma frequencies missed the measured ones by 13% in the median and were mostly too high, most of all in the magnets Fe and FeSn, at 1.7 and 2.6 times the measured."}, "notes": ["BoltzTraP2 interpolated the bands from 322 irreducible k-points. The sums over the Fermi surface are at 300 K, without spin–orbit coupling. The plasma frequency is Drude's, unscreened. All electrons are taken to have one mean free path λ, which isn't calculated. Correlations that make electrons heavier are left out.", "These are the figures of the magnetic order that is given, and can change much with that order.", "The remaining notes are on the crystal's structure and ground state.", "Without a U, r²SCAN can turn an insulating sulfide or selenide with moments into a metal, as r²SCAN did GaV₄S₈ in our tests, though most such metals had no gap in HSE06 either.", "r²SCAN can give a metal moments that are too large, or that the real one lacks, and can choose the wrong order.", "r²SCAN's large moments on Cr made several metals' volumes over 5% too large in our tests."], "caution": "Some of these results are doubtful; see the notes after them.", "structure": {"cell": {"a": 18.052, "b": 3.441, "c": 8.627, "beta": 103.57}, "sites": [["Cr", "2a", 0, 0, 0], ["Cr", "2a", 0.0446, 0, 0.3518], ["Cr", "2a", 0.3469, 0, 0.021], ["Cr", "2a", 0.635, 0, 0.6857], ["Cr", "2a", 0.6843, 0, 0.0437], ["Sn", "2a", 0.8113, 0, 0.5737], ["S", "2a", 0.1044, 0, 0.8625], ["S", "2a", 0.1701, 0, 0.5238], ["S", "2a", 0.2568, 0, 0.1879], ["S", "2a", 0.4308, 0, 0.8433], ["S", "2a", 0.5138, 0, 0.5101], ["S", "2a", 0.5788, 0, 0.1702], ["S", "2a", 0.7713, 0, 0.8582], ["S", "2a", 0.9175, 0, 0.1778]], "relaxed_in": "r²SCAN", "starting_structure": "a calculated one from the Alexandria database"}, "values": {"plasma_frequency_eV": 1.32, "rms_fermi_velocity_1e5_m_per_s": 2.8, "resistivity_times_mean_free_path_1e-16_ohm_m2": 91.3, "lowest_plasma_frequency_eV": 0.15, "highest_plasma_frequency_eV": 2.2, "resistivity_times_mean_free_path_along_best_axis_1e-16_ohm_m2": 33.9, "resistivity_times_mean_free_path_along_worst_axis_1e-16_ohm_m2": null}, "ground_state": {"method": "r²SCAN", "program": "dft", "energy_above_hull_meV_per_atom": 53, "magnetic_order": "antiferromagnetic", "kind_of_order_is_decided_in_this_method": false}, "notes_on_the_results": {"notes": ["The plasma frequency is 2.20 eV along b, 0.55 at 21° from [101] and 0.15 at 19° from [10−1], with a root mean square of 1.32. On their own k-mesh, these sums have 0.16 states per eV and atom at the Fermi level.", "The resistivity times λ is 33.9 × 10⁻¹⁶ Ω m² along b, 320 at 22° from [101] and 3700 at 18° from [10−1], with a harmonic mean of 91.3. A product of over 999 isn't given as a value, since it is only rough, and the k-mesh's noise can make it far too low.", "A plasma frequency under 0.2 eV may be mostly the k-mesh's noise.", "Its free electrons move almost only along one direction. Such a metal often opens a gap by a Peierls distortion, which needs a larger cell or less symmetry than the relaxation allows.", "The remaining notes are on the crystal's structure and ground state.", "The magnetic order is undecided, since the lowest states are too close to rank with confidence.", "The ground state's Fermi level lies about 0.7 eV above a gap of about 0.4 eV, with 2 electrons between them for every 28 atoms."]}, "run_times": {"this_property": ["r²SCAN single point with band energies, 5 runs (28 atoms, 240 k-points, spin-polarised): from 1.9 min (bands at 56 k-points) to 6.5 min (bands at 320 k-points) on 16 vCPUs (AMD EPYC), summing to 21 min.", "BoltzTraP2, band interpolation and Boltzmann transport, 3 runs (28 atoms, 10 bands): from 2 s (56 irreducible k-points) to 2 s (322 irreducible k-points) on 4 vCPUs (AMD EPYC), summing to 6 s.", "Together these used 5.7 vCPU-hours."]}}